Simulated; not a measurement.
{"formula": "CuZn", "space_group": "Pm-3m", "property": "relaxed structure and ground state", "method": {"name": "MS2", "program": "VASP 6.6.1", "in_general": "The crystal is relaxed with density functional theory in VASP, a plane-wave PAW code, using MS2, a meta-GGA functional, with spin. DFT starts from a learned potential's guess (PET-MAD or PET-OMat) where that lies near the starting structure, and from the starting structure too where the guess goes far. A few collinear magnetic orders are tried wherever a moment survives, and the relaxation keeps the starting symmetry unless such an order lowers it. All this is at 0 K, for perfectly ordered crystals, without zero-point energy, spin–orbit coupling, a Hubbard U or long-range dispersion forces. VASP gives the energies, forces and stresses, and our own optimiser moves the atoms and the cell, with the stress corrected for the finite cutoff. In our tests, runs on one structure settled in states up to 0.17 eV per atom apart, and volumes were up to 8% too small."}, "structure": {"cell": {"a": 2.901}, "sites": [["Cu", "1a", 0, 0, 0], ["Zn", "1b", 0.5, 0.5, 0.5]], "relaxed_in": "MS2", "starting_structure": "a measured one from the Crystallography Open Database", "before_relaxation": {"space_group": "Pm-3m", "cell": {"a": 2.945}, "sites": [["Cu", "1a", 0, 0, 0], ["Zn", "1b", 0.5, 0.5, 0.5]]}}, "values": {"volume_Å3_per_atom": 12.21, "density_g_per_cm3": 8.77, "formation_energy_eV_per_atom": -0.111, "band_gap_eV": 0.0, "magnetic_order": "none"}, "measured": ["Measured at an unlisted temperature: a = 2.945 Å (Wyckoff, Crystal Structures, volume 1, 1963; COD 9008814). The relaxed volume is 4.4% smaller."], "notes_on_the_results": {"notes": ["Relaxed CuZn: space group Pm-3m, 2 atoms in the primitive cell, 12.21 Å³ per atom, 8.77 g/cm³", "Neighbours: Cu has 8 Zn at 2.51 Å and 6 Cu at 2.90 Å. Zn has 8 Cu at 2.51 Å and 6 Zn at 2.90 Å.", "Formation energy: −0.111 eV per atom, from fcc Cu (space group Fm-3m) and hcp Zn (space group P6_3/mmc).", "Magnetism: no moments. No lower state came from starting with parallel spins.", "Band gap (MS2): none, so it is a metal. The density of states at the Fermi level, averaged over about 0.1 eV, is 0.24 per eV per atom."]}, "run_times": {"this_calculation": ["VASP, MS2 single point, 3 runs (2 atoms, light settings): from 23 s (1,458 k-points) to 43 s (1,458 k-points, spin-polarised) on 4 vCPUs (AMD EPYC), summing to 92 s.", "The learned potential PET-OMat, finite-difference Hessian to precondition DFT's relaxation, 2 runs (2 atoms): 8 to 10 s each on 4 vCPUs.", "VASP, MS2 relaxation, 2 runs (2 atoms, 3 steps): 72 s (2,048 k-points) and 2.1 min (4,394 k-points) on 4 vCPUs (AMD EPYC).", "VASP, MS2 single point with band energies (2 atoms, 2,048 k-points, bands at 176 k-points): 62 s on 4 vCPUs (AMD EPYC).", "Together these used 25 vCPU-minutes."]}}